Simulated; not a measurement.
{"formula": "Sc2Rh5InGe2", "space_group": "P4/mbm", "property": "relaxed structure and formation energy", "method": {"name": "r²SCAN", "program": "dft", "known_error": "On alloys and other crystals with few anions or none in our tests, it missed measured formation enthalpies by 0.05 eV per atom and volumes by 1.5% on average. Its competing phases and elements may have used any of our builds. Put on one zero, their energies agreed within 0.13 meV per atom in nine of ten, but about one magnetic run in fifty ended in another state."}, "notes": ["A learned potential took the relaxation's first steps, and DFT finished it. No distortion of lower symmetry was looked for, except any that an order of spins or orbitals brings, so the crystal may be unstable against one.", "The hull is built from a list of measured and predicted phases of these elements, in the same method. Most of those were relaxed by a learned potential and then loosely by DFT, which in a few left the potential's cell as it was.", "In our tests the cohesive energies of 22 transition metals missed by 0.4 eV per atom on average, and a compound carries its elements' errors in proportion.", "The states at the Fermi level are averaged over about 0.1 eV.", "A label such as Rh1 counts that element's sites, in the structure's order.", "The formation energy is relative to hcp Sc (ferromagnetic in r²SCAN, unlike the real metal; the moments lower that metal by about 40 meV per Sc atom), fcc Rh, tetragonal In and diamond Ge.", "Our list of phases has no other structure of this formula, so none was compared."], "structure": {"cell": {"a": 9.507, "c": 3.566}, "sites": [["Sc", "4g", 0.1731, 0.6731, 0], ["Rh", "2c", 0, 0.5, 0.5], ["Rh", "8j", 0.0713, 0.2098, 0.5], ["In", "2a", 0, 0, 0], ["Ge", "4g", 0.3746, 0.8746, 0]], "relaxed_in": "r²SCAN", "before_relaxation": {"source": "a calculated one from the Alexandria database", "space_group": "P4/mbm", "cell": {"a": 9.574, "c": 3.603}, "sites": [["Sc", "4g", 0.1732, 0.6732, 0], ["Rh", "2c", 0, 0.5, 0.5], ["Rh", "8j", 0.0716, 0.2091, 0.5], ["In", "2a", 0, 0, 0], ["Ge", "4g", 0.3749, 0.8749, 0]]}}, "values": {"formation_energy_eV_per_atom": -0.819, "energy_above_hull_meV_per_atom": 61, "cohesive_energy_eV_per_atom": 5.36, "band_gap_eV": 0.0, "states_at_fermi_level_per_eV_per_atom": 0.32, "unenhanced_sommerfeld_coefficient_mJ_per_K2_per_mol_of_atoms": 0.74, "density_g_per_cm3": 8.91, "volume_Å3_per_atom": 16.11, "magnetic_order": "none", "dimensions_of_bonding": 3, "is_polar": false, "nearest_neighbours_Å": {"Rh–Ge": 2.43, "Sc–Ge": 2.71, "Rh–In": 2.76}, "neighbours": {"Sc": "3 Ge (1 at 2.71 and 2 at 2.87 Å), 10 Rh (2 at 2.93, 4 at 3.03 and 4 at 3.13 Å), 2 In at 3.52 Å and 2 Sc at 3.57 Å", "Rh1": "4 Ge at 2.45 Å, 4 Rh at 2.84 Å and 4 Sc at 2.93 Å", "Rh2": "2 Ge at 2.43 Å (94° apart), 2 In at 2.76 Å, 4 Rh (1 at 2.84, 1 at 2.94 and 2 at 2.98 Å) and 4 Sc (2 at 3.03 and 2 at 3.13 Å)", "In": "8 Rh at 2.76 Å [cube]", "Ge": "6 Rh (4 at 2.43 and 2 at 2.45 Å) and 3 Sc (1 at 2.71 and 2 at 2.87 Å)"}, "shortest_distances_of_other_pairs_Å": {"Ge–Ge": 3.37, "In–In": 3.57, "In–Ge": 3.76}, "lowest_mixture_of_other_formulas": [{"formula": "ScRh4Ge2", "space_group": "Pnma", "share_of_atoms": 0.35, "formation_energy_eV_per_atom": -0.787, "structure_is_by_analogy": true}, {"formula": "ScRh2In", "space_group": "Fm-3m", "share_of_atoms": 0.317, "formation_energy_eV_per_atom": -0.926, "structure_is_from": "the Materials Project"}, {"formula": "Sc4Rh7Ge6", "space_group": "Im-3m", "share_of_atoms": 0.283, "formation_energy_eV_per_atom": -0.982, "structure_is_from": "the Materials Project"}, {"formula": "ScRh6In5", "space_group": "Cmmm", "share_of_atoms": 0.05, "formation_energy_eV_per_atom": -0.661, "structure_is_from": "Alexandria"}], "energy_above_that_mixture_meV_per_atom": 61}, "notes_on_the_results": {"notes": ["No lower state came from starting with parallel spins."]}, "run_times": {"relaxation_and_ground_state": ["The learned potential PET-MAD, first guess at the structure, which DFT may not use (20 atoms): 11 s on 4 vCPUs (Intel Xeon).", "r²SCAN single point, 4 runs (20 atoms): from 55 s (108 k-points, light settings) to 2.0 min (108 k-points, spin-polarised, light settings) on 4 vCPUs (Intel Xeon), summing to 5.9 min.", "r²SCAN single point (20 atoms, 288 k-points): 26 s on 16 vCPUs (Intel Xeon).", "r²SCAN relaxation (20 atoms, 112 k-points, 6 steps): 16 s on 16 vCPUs (Intel Xeon).", "r²SCAN single point with band energies (20 atoms, 144 k-points, bands at 93 k-points): 29 s on 16 vCPUs (Intel Xeon).", "Together these used 43 vCPU-minutes."]}}